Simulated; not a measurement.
{"formula": "GdCuO3", "space_group": "Pnma", "property": "altermagnetism and spin splitting", "method": {"name": "r²SCAN", "program": "dft", "known_error": "Its classing of a given order agreed with a second analysis for all 137 antiferromagnets in our tests, so it is as sure as the calculated order and structure."}, "notes": ["These values belong to the calculated collinear order, which may well not be the real one, and another order would have others.", "The remaining notes are on the crystal's structure and ground state.", "r²SCAN can choose the wrong magnetic order, or give one to a crystal that really has none."], "caution": "Some of these results are doubtful; see the notes after them.", "values": {"is_altermagnet": false, "largest_spin_moment_within_a_sphere_μB": 6.88, "best_other_order_less_best_altermagnet_meV_per_magnetic_atom": -0.9}, "structure": {"cell": {"a": 6.292, "b": 7.027, "c": 5.253}, "sites": [["Gd", "4c", 0.1034, 0.25, 0.4747], ["Cu", "4a", 0, 0, 0], ["O", "4c", 0.4608, 0.25, 0.6132], ["O", "8d", 0.1554, 0.5476, 0.7113]], "relaxed_in": "r²SCAN", "starting_structure": "a calculated one from the Open Quantum Materials Database"}, "ground_state": {"method": "r²SCAN", "program": "dft", "energy_above_hull_meV_per_atom": 28, "magnetic_order": "antiferromagnetic", "kind_of_order_is_decided_in_this_method": false}, "notes_on_the_results": {"notes": ["In the calculated order, spins are opposed in all of the Gd–Gd pairs at 3.76 Å and in all at 3.93 Å. The real crystal's pattern can be another.", "It isn't an altermagnet, since an inversion takes one spin's atoms to the other's, which makes the two spins' bands the same at every k-point. Of the orders that were searched, the best altermagnet lies within 1 meV per Gd of it, which is too close to rank. That compares the best order of each sort on the structure and k-points of the search's rougher runs, and so leaves out what each gains by relaxing.", "The remaining notes are on the crystal's structure and ground state.", "Learned potentials relaxed some other structures of this formula and put them higher, and DFT didn't calculate them, so one may still be lower.", "The magnetic order is undecided, since the lowest states are too close to rank with confidence.", "In r²SCAN, a gap as narrow as this crystal's is often half the real one, or less."]}}